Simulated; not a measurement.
{"formula": "AuGaSn", "space_group": "P-1", "property": "orbital make-up of the electronic states", "method": {"name": "r²SCAN, with Löwdin's projections of the states", "program": "our DFT code", "known_error": "In our tests on 61 crystals, our DFT code and VASP agreed within 0.05 eV on a centre and 1 point on a share nine times in ten, but another choice of orbitals often changes a share by 10 to 60% of itself, and typically moves a centre by 0.1 eV, or by 0.3 for an early metal's d and 0.7 for a metal's p."}, "notes": ["Our DFT code projects the states on free atoms' orbitals, made orthogonal by Löwdin's method, and our own script averages over energy, so counts and shares are approximate.", "A shell's centre is the mean energy of the middle 80% of its filled states, over all its element's atoms, and its marks are the means around their 10% and 90% points. Its count includes its share of the bonds, so a formally empty shell has one too.", "Energies are from the Fermi level, and states are counted down to −12 eV, or −17 for Ga 4s, Ga 4p, Sn 5s and Sn 5p. A shell may have gaps between its marks, so its centre is a mean and needn't be a level. Weight in a distant band can pull a mark far out, and the centre too.", "Densities of states are of both spins, and are converged to about 5%, except beside narrow peaks and in dips. Those at the Fermi level are averaged over about 0.1 eV, so beside a steep edge they take in its tail.", "The rest of the states lies in shells that aren't named, such as most elements' outer s, or in no orbital, as between the atoms. Most metals' empty p shells aren't projected on, so their neighbours' counts and shares take in part of that weight.", "These states are calculated without spin–orbit coupling, which would split Au 5d and Sn 5p.", "The remaining notes are on the crystal's structure and ground state.", "r²SCAN puts grey tin, the reference for Sn, about 0.1 eV per atom too far below white tin, the metal (against the real difference in Mehl et al., arXiv:2010.07168). So a metal's formation energy can be about 0.1 eV too high for each Sn atom, as our fit to measured intermetallics also finds, with a wide scatter. That changes its energy above the hull only where elemental Sn is a competing phase."], "caution": "The crystal's structure or ground state is in some doubt; see the notes after the results.", "values": {"filled_shells": {"Au 5d": {"electrons_per_atom": 9.5, "centre_eV": -5.42, "lower_mark_eV": -6.8, "upper_mark_eV": -3.9}, "Ga 4s": {"electrons_per_atom": 1.3, "centre_eV": -6.36, "lower_mark_eV": -9.6, "upper_mark_eV": -1.8}, "Ga 4p": {"electrons_per_atom": 2.1, "centre_eV": -3.9, "lower_mark_eV": -8.6, "upper_mark_eV": -0.7}, "Sn 5s": {"electrons_per_atom": 1.6, "centre_eV": -6.89, "lower_mark_eV": -10.2, "upper_mark_eV": -1.8}, "Sn 5p": {"electrons_per_atom": 2.4, "centre_eV": -3.55, "lower_mark_eV": -8.0, "upper_mark_eV": -0.7}}, "states_at_the_fermi_level_per_eV_per_atom": 0.31, "mean_states_per_eV_per_atom_in_ranges_from_the_fermi_level": {"−1.5 to 0 eV": 0.36, "−0.3 to 0 eV": 0.29, "0 to 0.3 eV": 0.32, "0 to 1.5 eV": 0.34}, "shares_at_the_fermi_level_percent": {"Sn 5p": 36, "Ga 4p": 29, "Sn 5s": 9, "Au 5d": 9, "Ga 4s": 8, "the rest": 9}, "states_at_the_fermi_level_per_eV_per_atom_of_its_element": {"Au 5d": 0.084, "Ga 4s": 0.071, "Ga 4p": 0.27, "Sn 5s": 0.085, "Sn 5p": 0.33}}, "structure": {"cell": {"a": 4.432, "b": 5.046, "c": 6.489, "alpha": 71.03, "beta": 71.57, "gamma": 86.68}, "sites": [["Au", "2i", 0.2069, 0.1499, 0.2681], ["Ga", "2i", 0.391, 0.7182, 0.5487], ["Sn", "2i", 0.1837, 0.7305, 0.0603]], "relaxed_in": "r²SCAN", "starting_structure": "a calculated one from the Alexandria database"}, "ground_state": {"method": "r²SCAN", "program": "our DFT code", "energy_above_hull_meV_per_atom": 66, "magnetic_order": "none"}, "notes_on_the_results": {"notes": ["Within 1.5 eV of the Fermi level the density of states, per eV and atom and averaged over about 0.1 eV, is highest (0.44) at −1.30 eV. Within 1.5 eV of the Fermi level it is lowest (0.27) at +0.50 eV.", "The remaining notes are on the crystal's structure and ground state.", "Another structure of this formula, one from Alexandria in space group P4/nmm, lies 15 meV per atom below the crystal."]}, "run_times": {"this_property": ["Our DFT code, r²SCAN single point with density of states (6 atoms, 432 k-points, 2,464-point k-mesh for the density of states): 61 s on 16 vCPUs (Intel Xeon)."]}}